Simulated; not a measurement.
{"material": "amorphous Al₅₇Y₂₃Si₂₀ oxynitride with 10% N", "family": "silicate glasses and oxynitrides", "design": {"base": "Al", "second": "Y", "second_percent": 23, "third": "Si", "third_percent": 20, "fourth": null, "fourth_percent": 0, "nitrogen": 10}, "nominal_atomic_percent": {"Al": 22.58, "N": 6.04, "O": 54.34, "Si": 7.92, "Y": 9.11}, "method": "One cell of this glass, which learned potentials quenched from the melt and DFT then relaxed. One cell's values scatter about the glass's. Springs kept the hot anions from pairing. So fast a quench leaves more disorder than a real glass has, and the composition may really crystallise or unmix. VASP then calculated the cells in r²SCAN+rVV10 at one k-point, without spin. A cell counts as relaxed if no force is over 0.15 eV/Å. A learned potential proposes how the ions follow a strain or a field, and directions in which it slides are pinned. That can leave one cell's modulus a fifth too high. The moduli are Voigt's averages, an upper bound. Neighbours are counted within 1.32 times the cation's usual distance to its three nearest anions, and their means are over the cations. The mean bond length averages each kind of bond's median. The formation energy is from the elements' crystals and molecules, whose runs had their own cutoff and k-meshes, with no correction. The electrons' responses are plain r²SCAN's. The spectrum is of independent electrons on a finer mesh, with the empty bands raised by HSE06's shift. Tauc's line is fitted where α is 30,000 to 200,000 per cm, and no gap is given where it ends well below the cells' lowest transitions. The index is at 633 nm, from ε∞ in a finite field, with that spectrum's dispersion.", "check_against_measurements": {"summary": "Against measurements on dense films and bulk glasses of oxides and oxynitrides, this method's mean error, and its root-mean-square error in a change, were: density 1% low and 5% (45 cases); Young's modulus 18% low and 21% (29 cases); index 1% high and 3% (34 cases); dielectric constant κ 3% low and 37% (76 cases); Tauc gap 13% low and 23% (31 cases, and 1 with no value). Over amorphous materials of all sorts, they were 1% high and 2% for 50 bond lengths, and 1% high and 13% for 53 coordination numbers. No formation energy or thermal conductivity was compared.", "properties": {"density": {"bar": "met", "least_change_taken_as_resolved": "12%"}, "Young's modulus": {"bar": "missed, with an error in a change of 21% (23% among films), against a bar of 11% and 64% for predicting no change", "least_change_taken_as_resolved": "26%"}, "refractive index": {"bar": "missed, with an error in a change of 4.1% among films, against a bar of 3.5% and 19% for predicting no change", "least_change_taken_as_resolved": "7%"}, "dielectric constant κ": {"bar": "missed, with an error in a change of 37% (45% among films), against a bar of 15% and 90% for predicting no change", "least_change_taken_as_resolved": "45%"}, "Tauc gap": {"bar": "missed, with an error in a change of 23%, against a bar of 9% and 39% for predicting no change", "least_change_taken_as_resolved": "26%"}, "mean bond length": {"bar": "missed, with an error in a change of 2.7% among films, against a bar of 2% and 22% for predicting no change", "least_change_taken_as_resolved": "4%"}, "mean coordination number": {"bar": "missed, with an error in a change of 13% (15% among films), against a bar of 10% and 69% for predicting no change", "least_change_taken_as_resolved": "17%"}}}, "atoms_in_the_cell": {"Al": 23, "N": 6, "O": 55, "Si": 8, "Y": 9}, "density_g_per_cm3": 3.595, "youngs_modulus_gpa": 126.349, "mean_coordination": 4.725, "mean_bond_length_angstrom": 1.943, "formation_energy_ev_per_atom": -3.108, "bulk_modulus_gpa": 100.917, "shear_modulus_gpa": 48.922, "failures": [], "structure_from_the_learned_potential": {"cubic_cell_side_angstrom": 10.631, "positions_angstrom": {"Al": [[4.003, 5.626, 2.419], [6.283, 6.063, 6.554], [2.327, 4.141, 4.706], [10.581, 9.273, 1.974], [8.12, 3.07, 4.658], [5.232, 3.545, 4.404], [10.392, 1.434, 0.445], [9.949, 0.824, 3.558], [5.86, 0.198, 8.259], [9.468, 6.378, 1.557], [6.081, 0.98, 5.529], [7.892, 9.385, 4.053], [9.341, 4.208, 10.324], [6.747, 5.643, 0.402], [10.018, 5.258, 4.469], [8.211, 9.997, 0.296], [5.871, 9.556, 2.534], [1.4, 6.57, 2.938], [0.1, 2.385, 6.005], [0.91, 6.258, 6.666], [8.947, 4.735, 7.299], [6.013, 3.504, 7.287], [2.563, 10.39, 2.786]], "N": [[3.725, 4.012, 3.418], [8.701, 1.117, 10.507], [9.55, 3.861, 5.659], [5.148, 9.054, 8.928], [10.245, 5.799, 0.014], [3.436, 0.144, 10.42]], "O": [[7.269, 10.426, 1.76], [10.189, 5.912, 7.734], [2.894, 1.448, 2.774], [1.765, 2.638, 5.443], [2.475, 6.026, 1.649], [5.132, 2.249, 1.586], [1.817, 8.615, 9.653], [5.166, 8.954, 1.037], [4.951, 0.399, 6.78], [0.104, 0.671, 1.995], [8.748, 2.072, 3.324], [6.155, 6.49, 9.646], [5.315, 4.458, 5.881], [5.91, 0.496, 10.088], [7.797, 6.745, 1.269], [0.032, 3.145, 0.296], [1.074, 4.991, 3.793], [7.174, 4.85, 7.55], [4.439, 4.001, 8.184], [7.41, 10.43, 7.466], [7.684, 4.098, 0.377], [0.031, 7.485, 2.336], [9.549, 9.671, 3.438], [9.618, 9.062, 7.761], [1.731, 9.518, 1.472], [6.216, 2.116, 8.382], [4.786, 1.906, 4.766], [8.491, 8.896, 5.592], [3.81, 8.784, 5.694], [7.165, 2.333, 6.01], [3.048, 3.349, 0.839], [2.141, 0.122, 7.506], [1.32, 7.877, 7.095], [10.147, 0.908, 5.286], [4.521, 6.819, 3.697], [6.675, 0.002, 4.242], [2.519, 5.807, 8.708], [2.344, 2.494, 8.907], [7.082, 7.75, 7.533], [6.798, 8.292, 3.316], [6.798, 3.721, 3.635], [4.098, 9.519, 3.281], [7.458, 6.203, 5.312], [10.578, 6.726, 5.24], [9.12, 3.654, 8.67], [1.617, 10.272, 4.26], [0.101, 1.766, 7.699], [2.168, 7.729, 3.965], [5.469, 5.397, 1.566], [4.598, 6.508, 7.215], [9.111, 5.384, 3.014], [2.424, 5.161, 6.274], [0.902, 0.495, 9.925], [7.666, 8.78, 9.766], [9.774, 9.116, 0.456]], "Si": [[4.864, 9.882, 10.421], [2.012, 9.948, 10.515], [3.688, 2.72, 2.197], [3.578, 5.263, 7.597], [8.138, 8.994, 7.149], [3.708, 8.145, 4.231], [1.456, 1.252, 8.462], [6.45, 7.954, 9.11]], "Y": [[4.323, 2.294, 9.91], [3.277, 8.415, 7.78], [6.942, 6.132, 3.284], [7.307, 2.12, 1.582], [1.657, 4.723, 10.507], [10.441, 7.694, 9.286], [0.191, 9.016, 5.553], [8.519, 1.619, 8.401], [3.078, 0.724, 5.553]]}}, "structure_relaxed_by_dft": {"cubic_cell_side_angstrom": 10.642, "positions_angstrom": {"Al": [[4.008, 5.642, 2.42], [6.295, 6.073, 6.57], [2.334, 4.146, 4.71], [10.588, 9.278, 1.978], [8.134, 3.056, 4.667], [5.243, 3.547, 4.419], [10.404, 1.424, 0.44], [9.996, 0.823, 3.568], [5.87, 0.196, 8.276], [9.473, 6.373, 1.564], [6.079, 0.978, 5.557], [7.898, 9.418, 4.05], [9.355, 4.196, 10.336], [6.758, 5.644, 0.41], [10.032, 5.264, 4.482], [8.218, 10.005, 0.295], [5.87, 9.569, 2.537], [1.393, 6.58, 2.943], [0.107, 2.39, 6.016], [0.924, 6.268, 6.683], [8.962, 4.743, 7.312], [6.029, 3.51, 7.298], [2.55, 10.412, 2.774]], "N": [[3.738, 4.021, 3.422], [8.709, 1.114, 10.505], [9.56, 3.863, 5.671], [5.166, 9.056, 8.941], [10.25, 5.795, 0.018], [3.434, 0.124, 10.411]], "O": [[7.272, 10.433, 1.762], [10.208, 5.918, 7.745], [2.907, 1.453, 2.776], [1.771, 2.644, 5.447], [2.475, 6.036, 1.66], [5.146, 2.262, 1.591], [1.806, 8.616, 9.656], [5.168, 8.963, 1.043], [4.94, 0.408, 6.811], [0.109, 0.662, 1.988], [8.781, 2.069, 3.334], [6.18, 6.489, 9.657], [5.332, 4.468, 5.889], [5.906, 0.495, 10.098], [7.807, 6.751, 1.274], [0.037, 3.134, 0.292], [1.078, 4.996, 3.799], [7.189, 4.857, 7.557], [4.448, 4.008, 8.185], [7.409, 10.434, 7.464], [7.696, 4.101, 0.382], [0.021, 7.492, 2.338], [9.559, 9.689, 3.437], [9.629, 9.059, 7.761], [1.729, 9.52, 1.469], [6.225, 2.118, 8.393], [4.786, 1.916, 4.796], [8.5, 8.915, 5.586], [3.806, 8.815, 5.692], [7.17, 2.335, 6.025], [3.056, 3.355, 0.839], [2.136, 0.119, 7.501], [1.338, 7.891, 7.088], [10.152, 0.913, 5.305], [4.511, 6.835, 3.705], [6.668, 0.012, 4.257], [2.516, 5.811, 8.711], [2.356, 2.487, 8.921], [7.092, 7.757, 7.541], [6.802, 8.311, 3.328], [6.81, 3.716, 3.647], [4.087, 9.541, 3.28], [7.466, 6.219, 5.323], [10.592, 6.726, 5.255], [9.132, 3.654, 8.679], [1.588, 10.296, 4.24], [0.107, 1.778, 7.71], [2.152, 7.752, 3.969], [5.473, 5.411, 1.569], [4.61, 6.526, 7.225], [9.121, 5.391, 3.029], [2.438, 5.172, 6.272], [0.904, 0.49, 9.926], [7.682, 8.781, 9.778], [9.785, 9.133, 0.455]], "Si": [[4.865, 9.884, 10.432], [2.007, 9.948, 10.522], [3.699, 2.734, 2.203], [3.586, 5.277, 7.602], [8.147, 9.001, 7.144], [3.696, 8.167, 4.23], [1.458, 1.25, 8.468], [6.46, 7.958, 9.121]], "Y": [[4.333, 2.294, 9.917], [3.277, 8.463, 7.784], [6.949, 6.149, 3.297], [7.325, 2.122, 1.598], [1.66, 4.73, 10.519], [10.437, 7.7, 9.304], [0.192, 9.01, 5.549], [8.531, 1.617, 8.396], [3.076, 0.714, 5.542]]}}, "run_times": ["melt and quench on the learned potential PET-MAD-S 1.6 (with VASP's single points, to correct its pressure), 6 runs (101 atoms): 5,974 to 10,337 s each on 4 vCPUs (AMD EPYC).", "r²SCAN+rVV10 relaxation in VASP, 6 runs (101 atoms): 257 to 707 s each on 16 vCPUs (AMD EPYC, Intel Xeon).", "r²SCAN response to a field in VASP, 4 runs (101 atoms): 917 to 1,513 s each on 16 vCPUs (AMD EPYC, Intel Xeon).", "r²SCAN+rVV10 force constants in VASP, 4 runs (101 atoms): 419 to 856 s each on 16 vCPUs (AMD EPYC, Intel Xeon).", "r²SCAN+rVV10 elastic constants in VASP, 6 runs (101 atoms): 829 to 1,593 s each on 16 vCPUs (AMD EPYC, Intel Xeon).", "HSE06 levels in VASP, 4 runs (101 atoms): 147 to 247 s each on 16 vCPUs (AMD EPYC, Intel Xeon).", "r²SCAN optical spectrum in VASP, 4 runs (101 atoms): 618 to 956 s each on 16 vCPUs (AMD EPYC)."]}